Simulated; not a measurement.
{"material": "amorphous SiO₂/largely crystalline HfO₂ with an oxide layer of Ga, at 10.9×10¹⁴ cations/cm²", "family": "thinner and thicker dipole layers between amorphous silica and largely crystalline hafnia", "design": {"dopant": "Ga", "codopant": null, "share": 50, "cations": 12}, "added_cations_1e14_per_cm2": {"Ga": 10.88}, "method": "Learned potentials made this structure. NEP89 quenched the two films, and PET-MAD relaxed them, and then, with every mass set to 25 u, melted the middle of the stack at 5000 K, held it at 3200 K for 4.5 ps, cooled it to 1400 K in 9 ps and then to 100 K, and relaxed it. r²SCAN at 500 eV (PAW, Γ point, dipole correction) then relaxed it for up to 12 steps, towards 0.12 eV/Å. Atoms tagged 0 stayed where the potentials put them, and those tagged 2 moved as one body. The undoped stacks' and crystalline oxides' values were calculated beforehand in the DFT code, with the same PAW files. A threshold shift is the vacuum step of a blank, which is the same stack with a layer of HfO₂, less this stack's. The blank's layer has as many cations as this one. What HSE06 adds to the blank is taken from a blank with eight. No cell was tested for whether bonds still join the silica to the hafnia.", "check_against_measurements": "At this dose the method failed its check. With La, Al and Y, mean shifts from the blank were 0.37 V off, where predicting no shift gives 0.29, though the three came out in the measured order. From the stack with no layer, which wasn't the check's zero, they were 0.20 V off. The measured values were interpolated or scaled from other doses, and the other elements and quantities are unchecked at this one. No measured shift was compared for Ga.", "limits": "There is no silicon channel, gate metal or fixed charge, and the layer was put at the interface by hand. The potentials have no explicit long-range electrostatics. PET-MAD's energies favour large dipoles more than r²SCAN's do, so it probably exaggerates differences between layers. The slab's free faces can set its gap. The melt's height is fixed by an assumed volume for each oxide, which the added thickness mostly repeats.", "note": "This is one small glass. Its step scatters from glass to glass by 0.6 to 1.2 V, depending on the layer, so only the mean of many is a prediction. A state's shares are as the DFT code divides it among the atoms, and another division would give other shares.", "zero_of_the_shifts": "The blank only adds HfO₂ to HfO₂, which should shift nothing, yet its vacuum step lies 0.41 ± 0.05 V from that of the stack with no layer, for an unknown cause. So the zero of these shifts is unsure by about that much, and those from the blank were mostly more negative than the measured ones.", "threshold_shift_of_all_cells_V": {"mean": 0.132, "standard_error": 0.076, "cells": 128, "mean_from_the_stack_with_no_layer": 0.542}, "r2SCAN": {"vacuum_step_hafnia_less_silica_eV": -3.953, "slab_gap_eV": 0.269, "highest_filled_state_shares": {"O": 0.93, "Si": 0.07, "Hf": 0.0, "Ga": 0.0}, "lowest_empty_state_shares": {"O": 0.39, "Si": 0.0, "Hf": 0.6, "Ga": 0.01}, "threshold_shift_V": 2.389, "largest_force_left_eV_per_angstrom": 0.067, "dopants": {"Ga": {"effective_coordination_number": 3.97, "oxygen_bond_angstrom": 1.866, "share_of_its_oxygens_on_Si": 0.57, "share_of_its_oxygens_on_Hf": 0.46}}, "Si_O_Si_bridges": 38, "oxygens_on_one_Si": 21, "O_O_bonds": 0}, "structure_from_the_learned_potentials": {"cell_angstrom": [10.5, 10.5, 30.0], "elements": "O O O O O O Si O O O O O Si Si O O Si O O Si O O Si Si O O O Si O Si Si O O O O O Si O O O Si O O Si Si Si O Si Si Si Si Si O O Si Si O O O O O Si O O Si O O O O O O O Hf O Hf Hf O Hf Hf Hf O Hf O O O O O O O Hf Hf O Hf Hf O O O O Hf O O O Hf O O O O Hf O O O O O Hf O O O Hf Hf Hf O Hf O O O Hf Hf O O O O O O O O O O Hf Hf O O O Hf O Ga O Ga Ga O O Ga O Ga O O O Ga O Ga Ga Ga O O O Ga O O O O O Ga O Ga O", "tags": "110111010000111101000011111101010110011010100010111110011111100110000001211121212222122121212111212211212112111221112111122221221122122221211122111111111111111111111111111111", "positions_angstrom": [[6.967, 4.93, 16.24], [0.068, 7.041, 18.948], [5.738, 10.232, 6.449], [6.298, 10.429, 12.427], [2.31, 4.132, 11.487], [7.122, 4.346, 10.769], [6.43, 6.566, 7.677], [2.477, 7.785, 11.502], [1.25, 0.537, 7.562], [0.655, 1.933, 5.442], [3.642, 8.702, 6.887], [6.142, 5.999, 9.199], [8.541, 5.368, 15.995], [3.926, 7.372, 10.843], [10.09, 1.265, 9.197], [4.258, 0.634, 10.888], [0.728, 7.141, 8.078], [2.258, 1.868, 9.596], [9.621, 7.134, 5.531], [8.644, 1.46, 8.416], [10.139, 5.967, 7.836], [3.02, 0.403, 5.769], [3.921, 4.345, 11.449], [0.099, 0.048, 12.362], [7.826, 8.198, 12.728], [7.644, 2.679, 12.504], [7.661, 10.244, 14.609], [2.458, 0.458, 14.078], [0.461, 9.756, 5.336], [4.757, 10.087, 12.016], [0.999, 1.764, 8.599], [4.252, 5.957, 11.528], [2.16, 6.698, 7.426], [0.838, 7.434, 9.641], [4.605, 3.922, 10.04], [4.944, 6.432, 6.963], [1.363, 0.512, 5.946], [6.48, 3.546, 8.175], [3.725, 10.33, 13.26], [7.773, 0.113, 8.19], [3.217, 0.524, 9.669], [8.379, 9.39, 6.02], [8.99, 6.365, 17.204], [7.14, 9.61, 7.077], [4.124, 10.233, 6.826], [3.674, 7.267, 7.598], [7.954, 2.149, 9.761], [10.28, 2.947, 6.426], [1.404, 8.578, 10.604], [7.635, 9.744, 13.028], [3.532, 6.82, 17.312], [6.079, 4.372, 9.458], [2.368, 2.097, 13.948], [0.056, 8.493, 7.483], [9.87, 8.713, 6.03], [8.215, 3.18, 10.99], [0.189, 9.236, 11.421], [8.944, 0.168, 12.577], [9.732, 3.71, 11.157], [5.344, 2.457, 17.57], [9.965, 1.988, 14.39], [9.252, 5.818, 6.479], [8.962, 2.128, 6.964], [4.869, 8.572, 11.437], [2.289, 3.317, 15.024], [9.746, 4.379, 5.835], [3.961, 7.389, 9.193], [6.796, 8.162, 7.74], [7.65, 5.815, 6.885], [4.055, 0.388, 8.32], [0.745, 3.134, 7.742], [2.229, 9.758, 9.854], [5.268, 6.658, 23.133], [8.758, 4.191, 20.851], [5.282, 0.546, 18.706], [8.793, 5.543, 19.28], [5.268, 2.774, 24.607], [7.146, 8.185, 20.554], [3.518, 4.07, 24.237], [1.837, 0.336, 19.312], [1.768, 2.774, 24.609], [7.019, 9.321, 24.234], [0.018, 0.291, 22.848], [7.018, 2.82, 22.652], [8.817, 1.526, 16.978], [5.27, 8.026, 24.605], [5.268, 10.466, 24.659], [3.744, 9.864, 19.553], [3.516, 2.819, 22.652], [1.696, 5.471, 19.329], [3.518, 9.32, 24.234], [1.601, 9.397, 20.708], [7.016, 4.07, 24.237], [10.466, 2.962, 20.561], [5.906, 10.202, 17.087], [1.773, 4.126, 20.86], [3.518, 0.292, 22.845], [1.522, 4.664, 14.5], [8.766, 6.656, 23.135], [0.022, 8.07, 22.648], [6.379, 9.733, 19.789], [7.511, 4.059, 18.702], [0.018, 9.318, 24.236], [1.847, 1.615, 20.963], [3.519, 5.543, 22.848], [1.742, 6.86, 20.978], [5.238, 1.756, 20.834], [1.768, 6.656, 23.132], [8.754, 1.65, 20.95], [0.011, 4.375, 19.012], [6.881, 2.621, 14.909], [8.768, 8.025, 24.606], [8.768, 10.467, 24.664], [7.078, 2.956, 20.472], [3.731, 3.687, 15.678], [3.285, 1.647, 18.704], [0.019, 2.818, 22.655], [8.834, 0.398, 18.726], [0.019, 8.185, 20.612], [3.542, 3.009, 20.498], [3.182, 4.137, 18.796], [5.269, 1.407, 23.134], [3.519, 8.069, 22.65], [1.768, 5.216, 24.66], [5.268, 5.216, 24.661], [7.209, 2.913, 16.978], [1.768, 1.406, 23.136], [8.769, 2.775, 24.609], [8.996, 9.344, 20.103], [4.984, 6.032, 17.467], [8.764, 5.216, 24.663], [7.017, 5.542, 22.847], [1.504, 2.767, 16.404], [7.022, 8.071, 22.649], [1.768, 8.024, 24.603], [7.02, 0.294, 22.846], [1.769, 10.465, 24.662], [3.412, 8.206, 20.573], [0.017, 4.07, 24.238], [3.519, 6.72, 19.178], [5.248, 7.239, 20.98], [8.871, 6.88, 21.002], [8.77, 1.407, 23.138], [0.016, 5.542, 22.849], [8.254, 1.677, 14.018], [2.092, 5.946, 17.295], [10.042, 7.954, 17.278], [10.225, 2.437, 16.104], [3.657, 6.654, 15.538], [0.814, 9.617, 17.929], [7.118, 9.268, 16.147], [0.82, 7.792, 15.834], [3.59, 3.037, 17.369], [6.137, 5.531, 13.84], [8.884, 5.986, 14.563], [6.609, 7.646, 15.384], [6.234, 3.675, 13.413], [0.055, 1.436, 19.1], [0.877, 3.118, 11.548], [7.45, 6.856, 13.832], [5.341, 5.836, 19.363], [7.026, 6.682, 19.222], [5.312, 4.296, 20.39], [7.189, 1.55, 18.898], [1.971, 9.18, 16.466], [0.715, 1.362, 11.734], [8.646, 9.226, 17.32], [4.611, 3.533, 12.676], [3.338, 8.411, 17.354], [9.177, 3.937, 16.376], [1.81, 6.188, 15.412], [1.064, 10.22, 13.64], [5.512, 6.048, 15.595], [2.612, 0.121, 15.652]]}, "structure_after_r2SCAN": {"cell_angstrom": [10.5, 10.5, 30.0], "elements": "O O O O O O Si O O O O O Si Si O O Si O O Si O O Si Si O O O Si O Si Si O O O O O Si O O O Si O O Si Si Si O Si Si Si Si Si O O Si Si O O O O O Si O O Si O O O O O O O Hf O Hf Hf O Hf Hf Hf O Hf O O O O O O O Hf Hf O Hf Hf O O O O Hf O O O Hf O O O O Hf O O O O O Hf O O O Hf Hf Hf O Hf O O O Hf Hf O O O O O O O O O O Hf Hf O O O Hf O Ga O Ga Ga O O Ga O Ga O O O Ga O Ga Ga Ga O O O Ga O O O O O Ga O Ga O", "tags": "110111010000111101000011111101010110011010100010111110011111100110000001211121212222122121212111212211212112111221112111122221221122122221211122111111111111111111111111111111", "positions_angstrom": [[7.4, 4.83, 16.332], [0.562, 6.922, 19.02], [5.738, 10.232, 6.449], [6.472, 10.358, 12.406], [2.513, 4.046, 11.554], [7.332, 4.384, 10.761], [6.43, 6.566, 7.677], [2.594, 7.757, 11.494], [1.25, 0.537, 7.562], [0.655, 1.933, 5.442], [3.642, 8.702, 6.887], [6.142, 5.999, 9.199], [8.962, 5.277, 16.032], [4.033, 7.334, 10.823], [10.111, 1.246, 9.198], [4.324, 0.593, 10.901], [0.728, 7.141, 8.078], [2.255, 1.871, 9.63], [9.621, 7.134, 5.531], [8.644, 1.46, 8.416], [10.139, 5.967, 7.836], [3.02, 0.403, 5.769], [4.112, 4.321, 11.483], [0.309, -0.003, 12.462], [8.049, 8.159, 12.76], [7.886, 2.711, 12.488], [7.81, 10.164, 14.645], [2.73, 0.33, 14.122], [0.461, 9.756, 5.336], [4.924, 10.025, 11.966], [0.999, 1.764, 8.599], [4.378, 5.944, 11.552], [2.16, 6.698, 7.426], [0.864, 7.442, 9.649], [4.817, 3.856, 10.116], [4.944, 6.432, 6.963], [1.363, 0.512, 5.946], [6.697, 3.542, 8.196], [3.944, 10.174, 13.268], [7.773, 0.113, 8.19], [3.254, 0.516, 9.688], [8.379, 9.39, 6.02], [9.443, 6.192, 17.295], [7.14, 9.61, 7.077], [4.124, 10.233, 6.826], [3.674, 7.267, 7.598], [8.021, 2.05, 9.849], [10.28, 2.947, 6.426], [1.49, 8.54, 10.624], [7.799, 9.699, 13.057], [3.989, 6.726, 17.414], [6.251, 4.353, 9.427], [2.741, 1.964, 14.03], [0.056, 8.493, 7.483], [9.87, 8.713, 6.03], [8.397, 3.18, 10.921], [0.332, 9.167, 11.555], [9.128, 0.152, 12.67], [9.952, 3.611, 11.053], [5.92, 2.294, 17.748], [10.25, 1.956, 14.318], [9.252, 5.818, 6.479], [8.962, 2.128, 6.964], [5.015, 8.529, 11.368], [2.72, 3.153, 15.127], [9.746, 4.379, 5.835], [3.961, 7.389, 9.193], [6.796, 8.162, 7.74], [7.65, 5.815, 6.885], [4.055, 0.388, 8.32], [0.745, 3.134, 7.742], [2.258, 9.763, 9.888], [5.794, 6.531, 23.235], [9.247, 4.055, 20.939], [5.802, 0.366, 18.9], [9.268, 5.356, 19.36], [5.793, 2.647, 24.708], [7.628, 8.015, 20.661], [4.043, 3.943, 24.338], [2.321, 0.229, 19.407], [2.294, 2.647, 24.711], [7.545, 9.194, 24.336], [0.544, 0.164, 22.95], [7.543, 2.693, 22.754], [9.257, 1.422, 16.966], [5.796, 7.899, 24.706], [5.793, 10.339, 24.76], [4.159, 9.742, 19.619], [4.042, 2.692, 22.753], [2.2, 5.35, 19.43], [4.044, 9.193, 24.336], [2.062, 9.269, 20.774], [7.541, 3.943, 24.338], [10.968, 2.83, 20.663], [6.427, 9.964, 17.331], [2.309, 4.0, 20.96], [4.044, 0.165, 22.946], [2.001, 4.535, 14.627], [9.292, 6.529, 23.236], [0.547, 7.944, 22.75], [6.584, 9.484, 20.159], [8.062, 3.81, 18.768], [0.544, 9.191, 24.337], [2.359, 1.478, 21.063], [4.045, 5.416, 22.949], [2.244, 6.752, 21.074], [5.756, 1.609, 20.95], [2.293, 6.529, 23.234], [9.314, 1.565, 21.16], [0.526, 4.253, 19.13], [7.213, 2.567, 14.924], [9.294, 7.898, 24.707], [9.293, 10.34, 24.765], [7.634, 2.722, 20.536], [4.173, 3.468, 15.808], [3.806, 1.533, 18.821], [0.544, 2.691, 22.756], [9.468, 0.182, 18.563], [0.474, 8.069, 20.675], [4.07, 2.889, 20.594], [3.725, 4.034, 18.898], [5.795, 1.28, 23.236], [4.045, 7.942, 22.751], [2.293, 5.089, 24.761], [5.793, 5.089, 24.763], [7.675, 2.808, 16.92], [2.294, 1.279, 23.238], [9.295, 2.648, 24.711], [9.399, 9.17, 20.074], [5.454, 5.955, 17.567], [9.29, 5.089, 24.764], [7.542, 5.415, 22.948], [1.864, 2.603, 16.45], [7.547, 7.944, 22.75], [2.293, 7.898, 24.705], [7.546, 0.167, 22.948], [2.294, 10.338, 24.764], [3.925, 8.094, 20.673], [0.543, 3.943, 24.34], [4.006, 6.632, 19.274], [5.732, 6.988, 21.104], [9.396, 6.73, 21.106], [9.296, 1.28, 23.239], [0.541, 5.415, 22.95], [8.546, 1.68, 13.908], [2.576, 5.808, 17.41], [10.482, 7.754, 17.322], [10.629, 2.343, 16.004], [4.112, 6.545, 15.651], [1.167, 9.564, 18.017], [7.514, 9.139, 16.164], [1.264, 7.627, 15.931], [4.184, 2.899, 17.505], [6.53, 5.456, 13.912], [9.28, 5.959, 14.63], [7.037, 7.51, 15.46], [6.492, 3.659, 13.344], [0.539, 1.326, 19.204], [1.115, 3.0, 11.373], [7.838, 6.778, 13.846], [5.813, 5.687, 19.459], [7.516, 6.504, 19.327], [5.842, 4.124, 20.456], [7.791, 1.168, 19.124], [2.35, 9.059, 16.544], [0.938, 1.29, 11.83], [9.138, 9.058, 17.231], [4.809, 3.59, 12.777], [3.708, 8.307, 17.456], [9.607, 3.841, 16.363], [2.283, 6.045, 15.521], [1.275, 10.166, 13.756], [5.952, 5.956, 15.669], [2.956, -0.026, 15.69]]}, "run_times": ["melt and quench of 2 cells with the learned potential PET-MAD, 64 runs (174 atoms): 2,351 to 6,699 s each on 4 vCPUs (AMD EPYC, Intel Xeon).", "r²SCAN relaxation, 128 runs (174 atoms): 99 to 1,350 s each on 16 vCPUs (AMD EPYC, Intel Xeon).", "HSE06 single point, 4 runs (174 atoms): 418 to 975 s each on 16 vCPUs (AMD EPYC, Intel Xeon)."]}